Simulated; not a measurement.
{"material": "amorphous SiO₂/largely crystalline HfO₂ with an oxide layer of 75% Ti and 25% Ho", "family": "dipole layers between amorphous silica and largely crystalline hafnia", "design": {"dopant": "Ho", "codopant": "Ti", "share": 75}, "added_cations_1e14_per_cm2": {"Ho": 1.81, "Ti": 5.44}, "method": "Learned potentials made this structure. NEP89 quenched the two films, and PET-MAD relaxed them, and then, with every mass set to 25 u, melted the middle of the stack at 5000 K, held it at 3200 K for 4.5 ps, cooled it to 1400 K in 9 ps and then to 100 K, and relaxed it. r²SCAN in our DFT code at 500 eV (PAW, Γ point, dipole correction) then relaxed it for up to 12 steps, towards 0.12 eV/Å. Atoms tagged 0 stayed where the potentials put them, and those tagged 2 moved as one body. The undoped stacks' and crystalline oxides' values were calculated beforehand in our DFT code, with the same PAW files. A threshold shift is the vacuum step of a blank, which is the same stack with a layer of HfO₂, less this stack's. The learned potential is poor for open 4f shells, so it melted Y in place of Ho, and only the DFT relaxation tells the two apart. There Ho is trivalent, with its 4f electrons held in the core, so their levels are left out of the gap.", "check_against_measurements": "This method missed its check: for six elements, differences between mean shifts were 0.32 V off, where 0.25 was allowed and predicting no change gives 0.44. That supports a large change's direction, and not its size. The other quantities are unchecked. No measured shift was compared for Ho. Measured with Ti alone, in other stacks: about +0.25 V for 1 nm of its oxide (Maeng et al., Applied Physics Letters 96, 082905, 2010).", "limits": "There is no silicon channel, gate metal or fixed charge, and the layer was put at the interface by hand. The potentials have no explicit long-range electrostatics. PET-MAD's energies favour large dipoles more than r²SCAN's do, so it probably exaggerates differences between layers. The slab's free faces can set its gap. The melt's height is fixed by an assumed volume for each oxide, which the added thickness mostly repeats.", "note": "This is one small glass. Its step scatters from glass to glass by 0.6 to 1.2 V, depending on the layer, so only the mean of many is a prediction. A state's shares are as our DFT code divides it among the atoms, and another division would give other shares.", "caution": "Some of these results are doubtful; see the notes after them.", "zero_of_the_shifts": "The blank only adds HfO₂ to HfO₂, which should shift nothing, yet its vacuum step lies 0.26 ± 0.05 V from that of the stack with no layer, for an unknown cause. So the zero of these shifts is unsure by about that much, and those from the blank were mostly more negative than the measured ones. This layer's mean shift is negative from the blank and positive from the stack with no layer, so the calculation doesn't show which way it moves a threshold.", "threshold_shift_of_all_cells_V": {"mean": -0.212, "standard_error": 0.063, "cells": 127, "mean_from_the_stack_with_no_layer": 0.057}, "left_out_of_the_mean_because": "the gap was under 0.2 eV", "r2SCAN": {"vacuum_step_hafnia_less_silica_eV": -3.776, "slab_gap_eV": 0.046, "highest_filled_state_shares": {"Si": 0.06, "O": 0.94, "Hf": 0.0, "Ti": 0.0, "Ho": 0.0}, "lowest_empty_state_shares": {"Si": 0.0, "O": 0.2, "Hf": 0.06, "Ti": 0.74, "Ho": 0.0}, "threshold_shift_V": 2.268, "largest_force_left_eV_per_angstrom": 0.105, "dopants": {"Ho": {"effective_coordination_number": 4.9, "oxygen_bond_angstrom": 2.233, "share_of_its_oxygens_on_Si": 0.0, "share_of_its_oxygens_on_Hf": 0.55}, "Ti": {"effective_coordination_number": 4.22, "oxygen_bond_angstrom": 1.856, "share_of_its_oxygens_on_Si": 0.17, "share_of_its_oxygens_on_Hf": 0.62}}, "Si_O_Si_bridges": 44, "oxygens_on_one_Si": 8, "O_O_bonds": 0}, "structure_from_the_learned_potentials": {"cell_angstrom": [10.5, 10.5, 29.0], "elements": "Si O O O O O O Si O Si O O Si O Si Si O O O O O O O Si O Si Si Si O Si O O Si O Si O O O Si Si O O O O O O Si Si O O O O O O Si Si O O O O O Si Si O O O O Si O Si O Si O Hf Hf O Hf Hf Hf O O Hf Hf O O Hf Hf O Hf O O O O O O O Hf O Hf Hf O O O Hf O O O O O O Hf O O Hf O O O Hf O O O Hf O O O Hf O Hf O O O O O O O Hf Hf O Hf Hf O O O O O Ti O Ho O O Ti Ti O O O O O Ti Ho O O O O O O Ti Ti", "tags": "00010101010100010110011010101001110000010110100111100011001011001011111012222121222122121121212221111221221122111111122222211221112121211221211111111111111111111111111", "positions_angstrom": [[4.192, 7.309, 6.244], [10.113, 2.678, 6.92], [5.676, 0.878, 5.122], [4.297, 4.706, 12.094], [7.445, 2.252, 6.627], [4.424, 7.426, 12.3], [2.158, 2.069, 6.398], [4.398, 8.934, 11.627], [2.629, 6.923, 6.016], [0.784, 2.296, 13.935], [1.363, 6.406, 8.344], [2.707, 6.482, 10.683], [7.486, 5.762, 8.578], [6.693, 7.176, 8.465], [5.198, 10.013, 5.941], [8.425, 0.29, 9.764], [8.448, 8.192, 6.377], [7.79, 5.431, 10.137], [9.001, 7.547, 11.39], [10.499, 6.681, 5.977], [5.989, 3.708, 5.254], [3.178, 2.786, 10.705], [0.659, 8.031, 10.155], [3.377, 1.341, 7.194], [0.387, 9.042, 12.575], [1.363, 6.176, 6.717], [1.727, 9.806, 13.029], [5.959, 2.256, 6.004], [2.928, 9.607, 11.943], [1.162, 3.162, 7.08], [6.44, 9.789, 6.962], [9.118, 5.023, 12.406], [1.282, 6.544, 9.947], [9.483, 10.143, 10.801], [8.837, 1.728, 7.225], [5.156, 6.067, 5.884], [8.263, 9.516, 8.78], [6.666, 4.734, 7.624], [5.213, 7.354, 9.082], [0.255, 4.974, 12.337], [4.788, 8.552, 5.338], [5.484, 2.24, 11.848], [5.053, 6.037, 10.002], [4.737, 2.256, 7.104], [7.069, 0.613, 10.567], [1.644, 3.34, 8.636], [6.424, 5.077, 6.03], [6.321, 0.847, 11.961], [1.406, 0.853, 13.47], [3.501, 2.676, 13.431], [0.8, 3.522, 12.858], [8.926, 6.031, 7.895], [8.643, 1.626, 8.832], [3.774, 10.405, 6.61], [4.103, 3.088, 11.964], [8.231, 6.121, 11.549], [4.245, 7.67, 7.842], [7.83, 5.786, 5.53], [4.889, 8.641, 10.09], [1.404, 4.589, 6.394], [0.908, 6.112, 13.318], [10.112, 8.709, 11.186], [8.938, 6.659, 6.384], [8.978, 0.225, 6.612], [4.017, 3.492, 16.453], [2.813, 1.052, 8.691], [0.497, 5.356, 10.762], [2.047, 2.126, 9.699], [0.846, 1.524, 10.511], [4.125, 6.115, 11.343], [6.977, 6.504, 12.476], [8.029, 9.513, 7.17], [2.948, 6.142, 15.32], [9.518, 1.449, 23.451], [4.27, 9.282, 22.35], [0.771, 7.843, 23.875], [6.019, 1.447, 23.452], [1.234, 3.748, 17.081], [9.518, 6.698, 23.45], [4.066, 8.464, 16.719], [2.52, 8.166, 22.058], [7.768, 9.285, 22.354], [2.519, 6.695, 23.447], [4.247, 4.416, 20.153], [0.766, 5.402, 23.817], [0.769, 4.032, 22.349], [9.61, 5.368, 19.727], [7.764, 5.405, 23.824], [2.133, 0.708, 19.657], [0.734, 9.578, 20.194], [7.77, 2.597, 23.878], [6.117, 9.302, 18.173], [6.019, 2.918, 22.062], [2.655, 4.843, 18.063], [7.77, 7.846, 23.878], [4.268, 7.843, 23.876], [7.768, 4.035, 22.352], [4.118, 1.492, 19.917], [7.815, 8.033, 18.579], [5.918, 0.287, 19.683], [7.761, 1.497, 19.194], [2.519, 2.915, 22.057], [4.267, 2.594, 23.876], [7.822, 2.097, 14.728], [7.764, 0.156, 23.826], [9.507, 0.196, 21.867], [5.531, 1.447, 17.887], [4.367, 9.425, 20.13], [0.771, 2.594, 23.875], [2.514, 0.191, 21.865], [2.342, 5.705, 19.859], [6.0, 3.92, 18.248], [2.116, 9.949, 18.026], [4.112, 3.019, 18.552], [3.54, 0.436, 15.742], [0.585, 6.807, 19.97], [1.585, 2.695, 15.358], [0.77, 9.282, 22.35], [9.518, 8.17, 22.062], [6.014, 0.195, 21.866], [0.766, 0.153, 23.819], [4.269, 4.033, 22.349], [2.516, 5.441, 21.865], [7.638, 9.558, 20.228], [2.266, 2.251, 18.2], [6.019, 6.695, 23.451], [6.013, 5.444, 21.864], [6.307, 5.356, 19.704], [0.371, 1.578, 19.739], [7.805, 6.79, 20.085], [4.269, 0.152, 23.822], [9.934, 4.168, 18.0], [6.02, 8.168, 22.063], [7.671, 1.02, 16.406], [9.507, 5.445, 21.865], [8.793, 5.452, 16.564], [9.406, 0.318, 19.8], [9.519, 2.919, 22.062], [2.519, 1.446, 23.449], [0.668, 8.261, 18.51], [4.269, 5.401, 23.82], [2.625, 7.541, 18.954], [7.902, 4.22, 20.204], [0.85, 4.353, 20.244], [6.449, 8.542, 14.949], [4.235, 8.329, 18.625], [1.165, 8.046, 16.537], [5.74, 10.21, 16.001], [9.738, 2.153, 14.421], [7.151, 6.252, 17.627], [6.968, 6.95, 14.261], [7.158, 2.38, 17.657], [7.849, 3.597, 16.265], [8.629, 6.614, 15.025], [0.417, 5.332, 15.983], [9.397, 9.399, 18.322], [9.537, 6.841, 18.05], [3.883, 2.213, 15.119], [4.688, 5.688, 16.53], [5.015, 6.754, 18.87], [5.648, 1.839, 15.001], [6.018, 5.642, 14.988], [2.143, 8.961, 14.408], [7.397, 1.019, 13.157], [5.41, 10.027, 12.294], [1.359, 6.678, 15.004], [2.56, 9.38, 16.192]]}, "structure_after_r2SCAN": {"cell_angstrom": [10.5, 10.5, 29.0], "elements": "Si O O O O O O Si O Si O O Si O Si Si O O O O O O O Si O Si Si Si O Si O O Si O Si O O O Si Si O O O O O O Si Si O O O O O O Si Si O O O O O Si Si O O O O Si O Si O Si O Hf Hf O Hf Hf Hf O O Hf Hf O O Hf Hf O Hf O O O O O O O Hf O Hf Hf O O O Hf O O O O O O Hf O O Hf O O O Hf O O O Hf O O O Hf O Hf O O O O O O O Hf Hf O Hf Hf O O O O O Ti O Ho O O Ti Ti O O O O O Ti Ho O O O O O O Ti Ti", "tags": "00010101010100010110011010101001110000010110100111100011001011001011111012222121222122121121212221111221221122111111122222211221112121211221211111111111111111111111111", "positions_angstrom": [[4.192, 7.309, 6.244], [10.113, 2.678, 6.92], [5.676, 0.878, 5.122], [4.199, 4.777, 12.124], [7.445, 2.252, 6.627], [4.373, 7.492, 12.288], [2.158, 2.069, 6.398], [4.328, 8.974, 11.552], [2.629, 6.923, 6.016], [0.67, 2.226, 13.794], [1.363, 6.406, 8.344], [2.594, 6.563, 10.737], [7.486, 5.762, 8.578], [6.693, 7.176, 8.465], [5.198, 10.013, 5.941], [8.345, 0.306, 9.743], [8.448, 8.192, 6.377], [7.752, 5.375, 10.118], [8.863, 7.537, 11.406], [10.499, 6.681, 5.977], [5.989, 3.708, 5.254], [3.222, 2.869, 10.601], [0.486, 8.018, 10.095], [3.377, 1.341, 7.194], [0.29, 8.991, 12.514], [1.363, 6.176, 6.717], [1.639, 9.784, 12.85], [5.959, 2.256, 6.004], [2.821, 9.588, 11.764], [1.162, 3.162, 7.08], [6.44, 9.789, 6.962], [9.034, 4.991, 12.374], [1.201, 6.567, 9.922], [9.326, 10.16, 10.86], [8.837, 1.728, 7.225], [5.156, 6.067, 5.884], [8.263, 9.516, 8.78], [6.666, 4.734, 7.624], [5.213, 7.354, 9.082], [0.157, 4.916, 12.231], [4.788, 8.552, 5.338], [5.488, 2.348, 11.842], [4.964, 6.059, 10.01], [4.737, 2.256, 7.104], [6.918, 0.631, 10.434], [1.644, 3.34, 8.636], [6.424, 5.077, 6.03], [6.221, 0.891, 11.844], [1.332, 0.794, 13.393], [3.408, 2.668, 13.313], [0.692, 3.473, 12.76], [8.926, 6.031, 7.895], [8.643, 1.626, 8.832], [3.774, 10.405, 6.61], [4.073, 3.161, 11.891], [8.147, 6.084, 11.516], [4.245, 7.67, 7.842], [7.83, 5.786, 5.53], [4.912, 8.657, 10.069], [1.404, 4.589, 6.394], [0.812, 6.05, 13.217], [9.962, 8.704, 11.142], [8.938, 6.659, 6.384], [8.978, 0.225, 6.612], [3.925, 3.367, 16.29], [2.813, 1.052, 8.691], [0.413, 5.344, 10.686], [2.04, 2.116, 9.699], [0.949, 1.471, 10.6], [4.034, 6.175, 11.341], [6.843, 6.415, 12.394], [8.029, 9.513, 7.17], [2.78, 6.004, 15.267], [9.321, 1.286, 23.244], [4.073, 9.12, 22.144], [0.574, 7.68, 23.668], [5.822, 1.284, 23.245], [0.994, 3.569, 16.936], [9.321, 6.536, 23.243], [3.928, 8.344, 16.519], [2.323, 8.003, 21.851], [7.57, 9.122, 22.147], [2.322, 6.532, 23.24], [4.036, 4.253, 19.964], [0.568, 5.24, 23.61], [0.572, 3.869, 22.142], [9.409, 5.225, 19.515], [7.567, 5.242, 23.617], [1.959, 0.542, 19.451], [0.543, 9.413, 19.998], [7.573, 2.434, 23.671], [5.938, 9.164, 17.987], [5.822, 2.755, 21.855], [2.432, 4.645, 17.87], [7.573, 7.684, 23.671], [4.071, 7.681, 23.669], [7.57, 3.872, 22.145], [3.94, 1.325, 19.732], [7.632, 7.9, 18.389], [5.734, 0.134, 19.477], [7.564, 1.338, 19.06], [2.322, 2.752, 21.85], [4.07, 2.431, 23.669], [7.716, 1.968, 14.594], [7.567, -0.007, 23.619], [9.31, 0.033, 21.66], [5.373, 1.313, 17.72], [4.183, 9.249, 19.936], [0.574, 2.431, 23.668], [2.317, 0.028, 21.658], [2.154, 5.529, 19.645], [5.808, 3.793, 18.076], [1.99, 9.766, 17.869], [3.931, 2.853, 18.353], [3.407, 0.348, 15.652], [0.398, 6.644, 19.75], [1.462, 2.616, 15.229], [0.572, 9.119, 22.143], [9.32, 8.007, 21.856], [5.817, 0.032, 21.659], [0.568, -0.01, 23.612], [4.072, 3.87, 22.142], [2.318, 5.278, 21.658], [7.463, 9.391, 20.038], [2.092, 2.07, 18.01], [5.822, 6.533, 23.244], [5.816, 5.281, 21.657], [6.118, 5.231, 19.492], [0.184, 1.412, 19.52], [7.616, 6.662, 19.906], [4.072, -0.01, 23.615], [9.68, 4.009, 17.833], [5.823, 8.006, 21.856], [7.537, 0.893, 16.279], [9.309, 5.282, 21.658], [8.574, 5.339, 16.356], [9.216, 0.167, 19.59], [9.321, 2.757, 21.856], [2.322, 1.283, 23.242], [0.488, 8.111, 18.296], [4.071, 5.239, 23.614], [2.424, 7.347, 18.726], [7.699, 4.079, 20.011], [0.649, 4.194, 20.047], [6.354, 8.505, 14.839], [4.017, 8.185, 18.403], [0.98, 7.958, 16.315], [5.581, 10.129, 15.862], [9.637, 2.061, 14.318], [6.965, 6.092, 17.499], [6.849, 6.917, 14.149], [7.007, 2.261, 17.5], [7.652, 3.48, 16.086], [8.514, 6.603, 14.904], [0.202, 5.162, 15.841], [9.219, 9.254, 18.123], [9.346, 6.704, 17.845], [3.764, 2.101, 14.959], [4.55, 5.517, 16.375], [4.791, 6.592, 18.65], [5.527, 1.692, 14.85], [5.972, 5.576, 14.923], [2.13, 8.936, 14.217], [7.354, 0.957, 12.999], [5.249, 10.135, 12.237], [1.18, 6.51, 14.924], [2.431, 9.273, 15.968]]}, "notes_on_the_results": {"known_limit": "Where our DFT code holds a lanthanide's 4f shell in the core, it uses pslibrary's PAW files with an added f projector. That projector was set by agreement with VASP, so a repeat in VASP isn't wholly independent. "}, "run_times": ["melt and quench of 2 cells with the learned potential PET-MAD, 64 runs (167 atoms): 1,998 to 6,622 s each on 4 vCPUs (AMD EPYC, Intel Xeon).", "r²SCAN relaxation in our DFT code, 128 runs (167 atoms): 124 to 1,223 s each on 16 vCPUs (AMD EPYC, Intel Xeon).", "HSE06 single point in our DFT code, 4 runs (167 atoms): 518 to 1,206 s each on 16 vCPUs (AMD EPYC, Intel Xeon)."]}